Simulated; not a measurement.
{"material": "amorphous Be₀.₈Ti₀.₂O₁.₀₃N₀.₁₁ on GaN", "family": "amorphous insulators on GaN and silicon carbide", "design": {"channel": "GaN", "host": "Be", "guest": "Ti", "share": 0.2, "nitrogen": 0.1}, "what": "one cell of amorphous Be₀.₈Ti₀.₂O₁.₀₃N₀.₁₁", "formula": "Be52Ti13N8O66", "method": "Quenched from the melt with the learned potential PET-MAD, which also gave the vibrations, and relaxed with its cell in r²SCAN (our DFT code). The gap with vibrations is from one snapshot, so its difference from the gap at rest is noisy. A gap is at Γ. It passes over one filled level for every 20 anions, and up to as many empty ones that are spread over fewer than ten atoms. The optical permittivity is from r²SCAN in VASP.", "check_against_measurements": {"summary": "Barriers for holes were compared with 18 photoemission values from three groups, mostly of simple oxides on GaN. A change of insulator within one group's values was 0.63 eV off, against 1.03 eV for predicting no change, but among the metal oxides alone it was hardly better than predicting no change. Barriers for electrons failed the same check (1.6 eV off, no better than no change), and oxynitrides, the interface's own dipole and the other properties are unchecked.", "properties": {"barrier for holes": {"bar": "missed, with an error in a change of 0.63 eV, where 0.5 was allowed and predicting no change gives 1.03", "least_change_taken_as_resolved": "0.65 eV"}}, "failed": {"barrier for electrons": "an error in a change of 1.63 eV, against a bar of 0.50 and 1.60 for predicting no change"}}, "known_limit": "Against 12 measured cases on GaN and SiC, ten of this method's conduction edges were within about 0.8 eV, as often high as low. MgO's was about 3 eV too low, and that of an oxide of Al and Ti 1.5 eV too high. So a change in the barrier for electrons between insulators was no better than predicting none.", "caveats": ["By our own rule, a cell is partly crystallised if its cations' strongest Bragg peak is over half a perfect crystal's. Glassy ones have 0.15 to 0.4 of it, and some lie between.", "The hybrid's gaps of these glasses can miss those of real films by about 2 eV either way. Silica's is 9.9 eV against a measured 8.9 (Afanas'ev and Stesmans, 2000), and MgO's barriers on GaN are 2.3 eV for holes and 0.1 for electrons, against a measured 1.2 and 2.8 (Supardan and colleagues, 2019)."], "quench_ps": 15.0, "partly_crystallised": false, "density_g_cm3": 2.613, "optical_permittivity_zz": 3.213, "gap_ev": {"r2scan": 3.558, "hse06": 4.746, "dielectric_dependent_pbe0": 6.105, "dielectric_dependent_pbe0_with_vibrations": 6.007}, "cations": {"Be": {"anions_around": 3.481, "median_bond_angstrom": 1.606}, "Ti": {"anions_around": 5.077, "median_bond_angstrom": 1.92}}, "largest_force_left_ev_angstrom": 0.057, "structure_from_learned_potential": {"lattice_angstrom": [[11.309, 0.0, 0.0], [0.0, 11.309, 0.0], [0.0, 0.0, 11.309]], "sites_fractional": [["O", 0.8377, 0.747, 0.8052], ["N", 0.564, 0.8676, 0.5346], ["Be", 0.3956, 0.5285, 0.6979], ["Be", 0.4969, 0.576, 0.5033], ["Be", 0.1418, 0.7779, 0.9383], ["Be", 0.0682, 0.4185, 0.0642], ["O", 0.8007, 0.1332, 0.4419], ["Be", 0.9504, 0.4239, 0.4996], ["Be", 0.4513, 0.3948, 0.3521], ["O", 0.7799, 0.5018, 0.179], ["O", 0.8176, 0.4613, 0.8694], ["O", 0.7634, 0.6832, 0.3039], ["O", 0.0765, 0.4915, 0.5277], ["Be", 0.4985, 0.9886, 0.5106], ["O", 0.9893, 0.0765, 0.597], ["Be", 0.0244, 0.9981, 0.2445], ["O", 0.7972, 0.745, 0.539], ["O", 0.872, 0.4022, 0.619], ["Be", 0.7525, 0.6626, 0.866], ["Ti", 0.8451, 0.0561, 0.8774], ["Be", 0.7543, 0.8634, 0.7996], ["N", 0.8058, 0.9904, 0.725], ["O", 0.9721, 0.5044, 0.0357], ["Be", 0.0366, 0.134, 0.7409], ["O", 0.4838, 0.2481, 0.6236], ["Be", 0.2281, 0.5949, 0.0539], ["N", 0.47, 0.4639, 0.0314], ["O", 0.9316, 0.2305, 0.7505], ["N", 0.4551, 0.6466, 0.6355], ["Be", 0.2563, 0.1469, 0.8198], ["Be", 0.699, 0.0452, 0.421], ["O", 0.2631, 0.345, 0.5597], ["Be", 0.8461, 0.5215, 0.9959], ["O", 0.936, 0.8948, 0.2513], ["Be", 0.2022, 0.2317, 0.611], ["O", 0.6258, 0.3576, 0.792], ["O", 0.7023, 0.1413, 0.866], ["Be", 0.0041, 0.781, 0.2825], ["O", 0.0073, 0.099, 0.3444], ["Be", 0.855, 0.5763, 0.2869], ["Be", 0.5747, 0.6934, 0.7291], ["O", 0.2628, 0.5527, 0.9226], ["O", 0.3948, 0.2542, 0.4011], ["O", 0.0726, 0.4554, 0.7905], ["O", 0.2151, 0.871, 0.0053], ["O", 0.9012, 0.1576, 0.0173], ["Be", 0.6534, 0.1169, 0.1741], ["Be", 0.0706, 0.0685, 0.4725], ["O", 0.5302, 0.1209, 0.238], ["Be", 0.1186, 0.7985, 0.6815], ["Be", 0.274, 0.9901, 0.0136], ["Be", 0.6229, 0.1514, 0.9777], ["O", 0.5558, 0.6601, 0.1549], ["Be", 0.8655, 0.1333, 0.3211], ["O", 0.4655, 0.4471, 0.4834], ["Be", 0.381, 0.4831, 0.9226], ["Ti", 0.7133, 0.6848, 0.1497], ["Be", 0.8314, 0.1878, 0.1311], ["O", 0.4981, 0.2213, 0.9635], ["Be", 0.6875, 0.4728, 0.8161], ["O", 0.971, 0.2868, 0.4685], ["O", 0.729, 0.8457, 0.1444], ["O", 0.5703, 0.0505, 0.682], ["Ti", 0.8692, 0.2143, 0.5779], ["Ti", 0.0543, 0.5876, 0.3915], ["O", 0.4878, 0.8817, 0.2283], ["O", 0.0196, 0.0536, 0.8581], ["N", 0.6895, 0.2584, 0.1091], ["Be", 0.4931, 0.1643, 0.3585], ["Be", 0.0175, 0.2466, 0.3421], ["Be", 0.5917, 0.9102, 0.6667], ["Be", 0.1752, 0.8056, 0.1213], ["O", 0.1071, 0.2891, 0.0642], ["O", 0.4055, 0.4296, 0.7947], ["Ti", 0.4908, 0.2903, 0.7981], ["Be", 0.4572, 0.5812, 0.1082], ["O", 0.3456, 0.4387, 0.2705], ["Ti", 0.4477, 0.7429, 0.2763], ["O", 0.2128, 0.6174, 0.3607], ["Ti", 0.5064, 0.3292, 0.1082], ["Be", 0.6974, 0.0981, 0.7299], ["Ti", 0.229, 0.3458, 0.1892], ["Be", 0.369, 0.1547, 0.0245], ["O", 0.7809, 0.9217, 0.9372], ["O", 0.15, 0.8263, 0.2531], ["O", 0.6205, 0.8215, 0.7637], ["O", 0.7271, 0.9235, 0.3673], ["Ti", 0.1912, 0.7995, 0.4168], ["Be", 0.2574, 0.033, 0.5117], ["Be", 0.7012, 0.931, 0.0442], ["Be", 0.2669, 0.5542, 0.2475], ["O", 0.3387, 0.6445, 0.1555], ["O", 0.3551, 0.8007, 0.4151], ["O", 0.1636, 0.1866, 0.7298], ["Ti", 0.7349, 0.3579, 0.23], ["Be", 0.9598, 0.7759, 0.7753], ["O", 0.1214, 0.6943, 0.0501], ["O", 0.0864, 0.0425, 0.1299], ["Be", 0.3089, 0.6751, 0.6345], ["O", 0.6476, 0.6, 0.7993], ["Be", 0.1871, 0.5259, 0.808], ["O", 0.7728, 0.6393, 0.0011], ["O", 0.3784, 0.0301, 0.5634], ["Be", 0.4114, 0.3277, 0.5307], ["Ti", 0.0658, 0.135, 0.0104], ["O", 0.7872, 0.0732, 0.2147], ["O", 0.3841, 0.0283, 0.0747], ["O", 0.5731, 0.1008, 0.4575], ["N", 0.0255, 0.7402, 0.4362], ["O", 0.3832, 0.1473, 0.7842], ["Be", 0.9281, 0.7695, 0.5356], ["O", 0.2357, 0.1148, 0.9505], ["Be", 0.5947, 0.1712, 0.5821], ["O", 0.1907, 0.1539, 0.4989], ["O", 0.3505, 0.2593, 0.1177], ["Be", 0.1927, 0.4626, 0.5867], ["Be", 0.9214, 0.9674, 0.6505], ["N", 0.5393, 0.6751, 0.404], ["O", 0.9792, 0.6448, 0.233], ["O", 0.1571, 0.9527, 0.4661], ["Be", 0.2491, 0.2597, 0.4234], ["Ti", 0.6828, 0.7803, 0.4381], ["Ti", 0.9293, 0.3942, 0.7675], ["N", 0.1642, 0.4945, 0.1466], ["O", 0.0923, 0.7626, 0.8135], ["O", 0.255, 0.5493, 0.6811], ["O", 0.6162, 0.035, 0.0621], ["O", 0.9857, 0.84, 0.6477], ["O", 0.7171, 0.2042, 0.6322], ["O", 0.8836, 0.2639, 0.2509], ["O", 0.1534, 0.2902, 0.3216], ["Be", 0.0403, 0.5964, 0.1176], ["O", 0.906, 0.4983, 0.3882], ["Be", 0.8006, 0.9254, 0.2445], ["Be", 0.4901, 0.0057, 0.1566], ["Be", 0.4358, 0.1027, 0.6691], ["O", 0.5699, 0.3722, 0.2707], ["Be", 0.4686, 0.7663, 0.5014], ["O", 0.2191, 0.7674, 0.6015]]}, "structure_after_r2scan": {"lattice_angstrom": [[11.286, -0.037, -0.203], [-0.037, 11.378, -0.15], [-0.203, -0.15, 11.183]], "sites_fractional": [["O", 0.8407, 0.745, 0.8037], ["N", 0.5682, 0.8663, 0.5355], ["Be", 0.3964, 0.5321, 0.6934], ["Be", 0.5005, 0.5757, 0.503], ["Be", 0.142, 0.7699, 0.938], ["Be", 0.0682, 0.4159, 0.0625], ["O", 0.7941, 0.1453, 0.4366], ["Be", 0.9491, 0.4251, 0.496], ["Be", 0.4575, 0.3946, 0.3538], ["O", 0.7825, 0.4958, 0.1605], ["O", 0.8141, 0.4638, 0.8694], ["O", 0.7644, 0.6793, 0.2972], ["O", 0.0736, 0.4941, 0.527], ["Be", 0.5003, 0.986, 0.5145], ["O", 0.9829, 0.0803, 0.5983], ["Be", 0.0219, 0.9996, 0.2435], ["O", 0.7993, 0.7424, 0.5382], ["O", 0.8669, 0.4058, 0.6141], ["Be", 0.7592, 0.6577, 0.8622], ["Ti", 0.8436, 0.0527, 0.8809], ["Be", 0.7563, 0.8596, 0.8026], ["N", 0.8014, 0.9854, 0.725], ["O", 0.972, 0.4995, 0.0326], ["Be", 0.0328, 0.142, 0.74], ["O", 0.4835, 0.2469, 0.6257], ["Be", 0.2293, 0.5933, 0.0562], ["N", 0.467, 0.4599, 0.033], ["O", 0.9328, 0.2417, 0.7498], ["N", 0.4549, 0.6507, 0.6317], ["Be", 0.2523, 0.1472, 0.8195], ["Be", 0.6982, 0.0479, 0.4216], ["O", 0.2639, 0.3476, 0.5596], ["Be", 0.8395, 0.5179, 0.0087], ["O", 0.9366, 0.8936, 0.2485], ["Be", 0.2016, 0.2366, 0.6132], ["O", 0.6238, 0.3532, 0.7993], ["O", 0.7039, 0.1387, 0.8698], ["Be", 0.0033, 0.7796, 0.2807], ["O", 0.0037, 0.0998, 0.3457], ["Be", 0.8559, 0.5747, 0.2764], ["Be", 0.5749, 0.6945, 0.7284], ["O", 0.2657, 0.5588, 0.9224], ["O", 0.3955, 0.2524, 0.4002], ["O", 0.072, 0.4665, 0.786], ["O", 0.2111, 0.8679, 0.0076], ["O", 0.9032, 0.1539, 0.0209], ["Be", 0.6547, 0.1156, 0.1739], ["Be", 0.0662, 0.0691, 0.4752], ["O", 0.5347, 0.1217, 0.2393], ["Be", 0.1199, 0.8004, 0.6818], ["Be", 0.2708, 0.987, 0.0145], ["Be", 0.6229, 0.1518, 0.9796], ["O", 0.5524, 0.6642, 0.1499], ["Be", 0.8641, 0.1362, 0.3213], ["O", 0.4725, 0.445, 0.4881], ["Be", 0.3807, 0.4863, 0.9193], ["Ti", 0.7106, 0.6905, 0.144], ["Be", 0.8331, 0.1854, 0.1325], ["O", 0.4954, 0.2181, 0.965], ["Be", 0.6848, 0.4714, 0.8137], ["O", 0.9751, 0.2886, 0.4709], ["O", 0.7224, 0.8495, 0.1454], ["O", 0.5678, 0.05, 0.6844], ["Ti", 0.867, 0.2227, 0.5777], ["Ti", 0.0534, 0.5863, 0.3897], ["O", 0.4902, 0.8837, 0.2337], ["O", 0.0168, 0.0587, 0.8535], ["N", 0.6902, 0.2545, 0.1087], ["Be", 0.4926, 0.1607, 0.3605], ["Be", 0.019, 0.2472, 0.3433], ["Be", 0.5995, 0.9108, 0.6703], ["Be", 0.1716, 0.8042, 0.1222], ["O", 0.1084, 0.2877, 0.0608], ["O", 0.4066, 0.435, 0.7907], ["Ti", 0.4857, 0.2919, 0.8009], ["Be", 0.455, 0.5782, 0.1124], ["O", 0.3503, 0.4399, 0.2737], ["Ti", 0.4483, 0.7449, 0.276], ["O", 0.2121, 0.6142, 0.3664], ["Ti", 0.504, 0.3281, 0.1106], ["Be", 0.6973, 0.0967, 0.7319], ["Ti", 0.2313, 0.345, 0.1899], ["Be", 0.3693, 0.1498, 0.0251], ["O", 0.7853, 0.9199, 0.9422], ["O", 0.1499, 0.8212, 0.2546], ["O", 0.6209, 0.8209, 0.7679], ["O", 0.7327, 0.9261, 0.3721], ["Ti", 0.1924, 0.8003, 0.4197], ["Be", 0.2553, 0.0334, 0.5106], ["Be", 0.6996, 0.9322, 0.0432], ["Be", 0.2684, 0.5525, 0.2526], ["O", 0.338, 0.6413, 0.161], ["O", 0.3564, 0.7985, 0.416], ["O", 0.1597, 0.1951, 0.7316], ["Ti", 0.7399, 0.3587, 0.2273], ["Be", 0.9612, 0.7736, 0.7709], ["O", 0.1212, 0.6898, 0.0496], ["O", 0.0899, 0.0426, 0.1334], ["Be", 0.3101, 0.6799, 0.6335], ["O", 0.6482, 0.5981, 0.7933], ["Be", 0.1869, 0.5378, 0.8045], ["O", 0.7758, 0.6432, 0.0001], ["O", 0.378, 0.0246, 0.5609], ["Be", 0.4144, 0.3273, 0.5317], ["Ti", 0.0672, 0.1328, 0.0113], ["O", 0.7882, 0.0717, 0.2132], ["O", 0.3839, 0.0253, 0.0761], ["O", 0.5714, 0.0968, 0.4603], ["N", 0.0251, 0.7392, 0.4353], ["O", 0.3771, 0.1492, 0.7804], ["Be", 0.929, 0.7713, 0.5335], ["O", 0.2353, 0.1098, 0.9493], ["Be", 0.5928, 0.1698, 0.5861], ["O", 0.1914, 0.1541, 0.5006], ["O", 0.3505, 0.2559, 0.1193], ["Be", 0.1927, 0.465, 0.5846], ["Be", 0.9192, 0.9701, 0.6526], ["N", 0.5412, 0.6733, 0.4031], ["O", 0.9784, 0.6425, 0.2287], ["O", 0.1517, 0.9531, 0.4673], ["Be", 0.2497, 0.2578, 0.4243], ["Ti", 0.6827, 0.7826, 0.439], ["Ti", 0.9278, 0.4036, 0.7669], ["N", 0.1667, 0.4921, 0.1468], ["O", 0.0947, 0.7534, 0.8094], ["O", 0.2559, 0.5563, 0.6787], ["O", 0.6137, 0.0339, 0.0591], ["O", 0.9869, 0.8444, 0.6487], ["O", 0.7182, 0.2001, 0.636], ["O", 0.8862, 0.2641, 0.2502], ["O", 0.1544, 0.2889, 0.3205], ["Be", 0.0408, 0.5936, 0.1146], ["O", 0.9035, 0.4941, 0.3787], ["Be", 0.801, 0.9261, 0.2472], ["Be", 0.4923, 0.0038, 0.158], ["Be", 0.4337, 0.0994, 0.6695], ["O", 0.5752, 0.3742, 0.2716], ["Be", 0.4712, 0.762, 0.5055], ["O", 0.2218, 0.7739, 0.6045]]}, "run_times": ["r²SCAN and HSE06 on the channel's crystal in our DFT code (4 atoms): 11 s on 16 vCPUs (Intel Xeon).", "melt, quench and vibrations of the glass with PET-MAD, 6 runs (139 atoms): 2,732 to 3,923 s each on 4 vCPUs (AMD EPYC, Intel Xeon).", "r²SCAN relaxation of the glass in our DFT code, 6 runs (139 atoms): 199 to 431 s each on 16 vCPUs (AMD EPYC, Intel Xeon).", "levels of the glass in our DFT code, once with HSE06 and twice with dielectric-dependent PBE0, 6 runs (139 atoms): 222 to 507 s each on 16 vCPUs (AMD EPYC, Intel Xeon).", "melt and quench of the insulator on the channel with PET-MAD, 10 runs (316 atoms): 957 to 1,997 s each on 16 vCPUs (AMD EPYC, Intel Xeon).", "r²SCAN relaxation of the stack in our DFT code, 10 runs (406 atoms): 292 to 930 s each on 16 vCPUs (AMD EPYC, Intel Xeon)."]}